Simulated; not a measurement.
{"formula": "Na3WO4Cl", "space_group": "P4/nmm", "property": "phonon spectrum", "method": {"name": "harmonic phonons by finite displacements in r²SCAN", "program": "The DFT code for the forces and phonopy 4.13 for the interpolation, with our own scripts for the force constants and sums", "known_error": "In our tests of r²SCAN on insulators without moments, the highest optical frequency at Γ, without any longitudinal shift, was typically 1.3% from the measured one (91 crystals) and the entropy at 298 K 1.2% (62), with nine in ten within about 6 and 4%, but one soft polar mode was 30% too low."}, "notes": ["The force constants are from frozen waves at 6 distinct wavevectors, on a superlattice that is at least 10 Å across.", "The LO–TO splitting is from Born charges and ε∞ found by perturbation theory with r²SCAN.", "The sums over the modes are given whether or not the crystal survives to each temperature, and leave out anharmonicity and thermal expansion.", "An instability between the calculated wavevectors could be missed, as could a weak one to a uniform strain.", "The Debye temperature is that of a Debye spectrum with the same mean frequency, and can lie far from the usual one, which rests on the sound waves.", "The dispersion's lines are in the reciprocal axes of the conventional cell, and run from Γ up to the wave that doubles the primitive cell. A point with * is interpolated, which is least sure for the lowest branches, and can make a real mode imaginary. At ζ = 0 the longitudinal modes have their shift for that direction.", "The values leave out spin–orbit coupling.", "The remaining notes are on the crystal's structure and ground state.", "In a wide-gap oxide of Ti, V, Nb, Ta, Mo or W, the gap in r²SCAN is typically 0 to 15% below the measured edge of absorption, by our tests."], "structure": {"origin_choice": 2, "cell": {"a": 7.466, "c": 5.31}, "sites": [["Na", "2c", 0.25, 0.25, 0.3536], ["Na", "4d", 0, 0, 0], ["W", "2b", 0.75, 0.25, 0.5], ["O", "8i", 0.25, 0.5593, 0.298], ["Cl", "2c", 0.25, 0.25, 0.8386]], "relaxed_in": "r²SCAN", "starting_structure": "a measured one from the Crystallography Open Database"}, "values": {"has_imaginary_modes": false, "highest_frequency_cm-1": 947, "optical_frequencies_at_gamma_cm-1": [70, 78, 78, 89, 102, 102, 116, 121, 121, 128, 130, 130, 133, 141, 144, 144, 145, 145, 152, 165, 168, 168, 185, 195, 202, 202, 215, 243, 243, 244, 244, 284, 289, 308, 308, 312, 312, 314, 333, 349, 356, 358, 368, 816, 841, 841, 848, 848, 864, 943, 945], "frequencies_at_zone_boundary_cm-1": {"X": [49, 49, 52, 52, 77, 77, 106, 106, 114, 114, 116, 116, 124, 124, 132, 132, 144, 144, 155, 155, 162, 162, 171, 171, 180, 180, 193, 193, 218, 218, 222, 222, 242, 242, 286, 286, 306, 306, 319, 319, 337, 337, 347, 347, 367, 367, 827, 827, 844, 844, 884, 884, 945, 945], "M": [52, 52, 61, 61, 84, 84, 96, 96, 112, 112, 130, 130, 132, 132, 144, 144, 147, 147, 155, 155, 158, 158, 166, 166, 196, 196, 198, 198, 200, 200, 220, 220, 222, 222, 286, 286, 296, 296, 328, 328, 342, 342, 346, 346, 369, 369, 825, 825, 833, 833, 896, 896, 945, 945], "Z": [57, 57, 66, 66, 71, 71, 85, 86, 86, 98, 98, 124, 124, 135, 143, 143, 143, 152, 152, 159, 159, 161, 165, 173, 180, 188, 193, 207, 207, 235, 235, 237, 245, 245, 261, 273, 312, 320, 320, 321, 321, 341, 342, 349, 369, 372, 831, 842, 842, 844, 844, 899, 943, 947], "R": [65, 65, 71, 71, 78, 78, 92, 92, 107, 107, 119, 119, 130, 130, 143, 143, 148, 148, 154, 154, 163, 163, 166, 166, 185, 185, 195, 195, 214, 214, 228, 228, 240, 240, 264, 264, 314, 314, 328, 328, 335, 335, 354, 354, 364, 364, 834, 834, 843, 843, 875, 875, 945, 945], "A": [65, 65, 68, 68, 84, 84, 100, 100, 119, 119, 133, 133, 139, 139, 140, 140, 145, 145, 154, 154, 156, 156, 163, 163, 193, 193, 198, 198, 206, 206, 213, 213, 240, 240, 260, 260, 304, 304, 330, 330, 353, 353, 354, 354, 360, 360, 824, 824, 854, 854, 872, 872, 945, 945]}, "dispersion_cm-1": {"(ζ, 0, 0)": {"ζ = 0": [0, 0, 0, 70, 78, 78, 89, 102, 102, 116, 121, 121, 128, 130, 130, 133, 141, 144, 145, 145, 152, 156, 165, 168, 176, 185, 195, 202, 215, 223, 243, 244, 244, 251, 284, 289, 308, 312, 312, 314, 331, 333, 349, 356, 358, 368, 816, 841, 848, 848, 864, 892, 943, 945], "ζ = 1/4*": [25, 27, 46, 66, 71, 82, 94, 105, 110, 116, 117, 122, 123, 131, 134, 134, 141, 144, 145, 147, 160, 161, 164, 166, 179, 186, 191, 200, 215, 222, 235, 238, 242, 243, 285, 288, 306, 307, 314, 325, 325, 340, 345, 353, 362, 368, 819, 839, 842, 847, 873, 890, 944, 945], "ζ = 1/2": [49, 49, 52, 52, 77, 77, 106, 106, 114, 114, 116, 116, 124, 124, 132, 132, 144, 144, 155, 155, 162, 162, 171, 171, 180, 180, 193, 193, 218, 218, 222, 222, 242, 242, 286, 286, 306, 306, 319, 319, 337, 337, 347, 347, 367, 367, 827, 827, 844, 844, 884, 884, 945, 945]}, "(ζ, ζ, 0)": {"ζ = 0": [0, 0, 0, 70, 78, 78, 89, 102, 102, 116, 121, 121, 128, 130, 130, 133, 141, 144, 145, 145, 152, 156, 165, 168, 176, 185, 195, 202, 215, 223, 243, 244, 244, 251, 284, 289, 308, 312, 312, 314, 331, 333, 349, 356, 358, 368, 816, 841, 848, 848, 864, 892, 943, 945], "ζ = 1/4*": [34, 40, 60, 62, 70, 83, 96, 110, 110, 114, 118, 120, 125, 133, 136, 138, 144, 145, 146, 149, 158, 160, 166, 170, 184, 187, 187, 200, 212, 214, 230, 234, 235, 240, 285, 287, 301, 302, 320, 329, 330, 340, 345, 351, 364, 369, 821, 837, 838, 839, 881, 894, 944, 945], "ζ = 1/2": [52, 52, 61, 61, 84, 84, 96, 96, 112, 112, 130, 130, 132, 132, 144, 144, 147, 147, 155, 155, 158, 158, 166, 166, 196, 196, 198, 198, 200, 200, 220, 220, 222, 222, 286, 286, 296, 296, 328, 328, 342, 342, 346, 346, 369, 369, 825, 825, 833, 833, 896, 896, 945, 945]}, "(0, 0, ζ)": {"ζ = 0": [0, 0, 0, 70, 78, 78, 89, 102, 102, 116, 121, 121, 128, 130, 130, 137, 141, 144, 144, 145, 145, 152, 168, 168, 185, 195, 202, 202, 210, 215, 243, 243, 244, 244, 284, 301, 308, 308, 312, 312, 314, 333, 349, 358, 368, 380, 816, 841, 841, 848, 848, 911, 943, 945], "ζ = 1/4*": [35, 35, 59, 71, 75, 75, 78, 98, 98, 106, 106, 127, 129, 129, 141, 141, 142, 148, 150, 150, 157, 161, 163, 163, 180, 183, 205, 205, 205, 221, 239, 239, 245, 245, 278, 288, 313, 314, 314, 317, 317, 336, 346, 355, 369, 376, 824, 841, 841, 846, 846, 904, 943, 947], "ζ = 1/2": [57, 57, 66, 66, 71, 71, 85, 86, 86, 98, 98, 124, 124, 135, 143, 143, 143, 152, 152, 159, 159, 161, 165, 173, 180, 188, 193, 207, 207, 235, 235, 237, 245, 245, 261, 273, 312, 320, 320, 321, 321, 341, 342, 349, 369, 372, 831, 842, 842, 844, 844, 899, 943, 947]}}, "density_of_states": {"bin_width_cm-1": 50, "percent_of_modes": [2, 12, 20, 17, 12, 4, 13, 6, 0, 0, 0, 0, 0, 0, 0, 0, 7, 4, 4]}, "mean_frequency_cm-1": 294, "mean_frequency_by_element_cm-1": {"Na": 181, "W": 191, "O": 439, "Cl": 155}, "debye_temperature_of_the_mean_frequency_K": 564, "widest_gap_cm-1": 436, "branch_groups": [{"branches": 34, "range_cm-1": [0, 251], "kinetic_energy_percent": {"Na": 48, "O": 22, "Cl": 16, "W": 14}}, {"branches": 12, "range_cm-1": [260, 380], "kinetic_energy_percent": {"O": 76, "Na": 13}}, {"branches": 6, "range_cm-1": [816, 911], "kinetic_energy_percent": {"O": 89, "W": 11}}, {"branches": 2, "range_cm-1": [943, 947], "kinetic_energy_percent": {"O": 100}}], "zero_point_energy_meV_per_atom": 54.7, "vibrational_free_energy_meV_per_atom": {"50 K": 54, "100 K": 51, "200 K": 37, "298 K": 13, "600 K": -97, "1000 K": -300}, "vibrational_entropy_J_per_K_mol_atoms": {"50 K": 2.6, "100 K": 8.5, "200 K": 19.1, "298 K": 26.8, "600 K": 42.3, "1000 K": 54.5}, "isochoric_heat_capacity_J_per_K_mol_atoms": {"50 K": 5.3, "100 K": 12.1, "200 K": 18.0, "298 K": 20.5, "600 K": 23.4, "1000 K": 24.3}, "isochoric_specific_heat_at_298_K_J_per_g_K": 0.524, "mean_on_site_force_constant_N_per_m": {"Na": 49, "W": 1071, "O": 269, "Cl": 58}, "rms_displacement_along_one_axis_at_298_K_Å": {"Na": 0.125, "W": 0.09, "O": 0.125, "Cl": 0.121}, "rms_displacement_along_one_axis_at_0_K_Å": {"Na": 0.068, "W": 0.033, "O": 0.066, "Cl": 0.06}, "rms_displacement_by_axis_at_298_K_Å": {"Na": {"c": 0.128, "perpendicular to c": 0.123}, "W": {"c": 0.095, "perpendicular to c": 0.087}, "O": {"c": 0.128, "perpendicular to c": 0.123}, "Cl": {"c": 0.099, "perpendicular to c": 0.131}}}, "ground_state": {"method": "r²SCAN", "program": "dft", "energy_above_hull_meV_per_atom": 3, "magnetic_order": "none"}, "notes_on_the_results": {"notes": ["The optical frequencies at Γ are without the shift of the longitudinal modes, which takes none above the highest.", "The zone's boundary is listed only where a wave doubles the cell. The softest mode there has 58% of its kinetic energy on W, 19% on O and 14% on Na, and moves the atoms mostly along c."]}, "run_times": {"this_property": ["r²SCAN single point (18 atoms, 64 k-points): 11 s on 4 vCPUs (AMD EPYC).", "r²SCAN single point, 45 runs: from 7 s (18 atoms, 64 k-points) to 26 s (36 atoms, 32 k-points) on 16 vCPUs (AMD EPYC), summing to 11 min.", "r²SCAN DFPT permittivity and Born charges with their ground state (18 atoms, 45 k-points, further k-points of its own for the field's response): 20 s on 16 vCPUs (Intel Xeon).", "phonopy, phonon spectrum and thermal properties from given force constants (18 atoms): 3 s on 4 vCPUs (AMD EPYC).", "phonopy, phonon density of states from given force constants (18 atoms): 2 s on 4 vCPUs (AMD EPYC).", "phonopy, phonon dispersion from given force constants (18 atoms): 2 s on 4 vCPUs (AMD EPYC).", "Together these used 3.1 vCPU-hours."]}}